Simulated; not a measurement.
{"step": "TiCp2* → Ti(Cp)* + (Cp)*", "abbreviations": {"Cp": "cyclopentadienyl, C5H5"}, "face": "TiN(100)", "about": "Part of a network of reactions for the thermal atomic layer deposition of TiN on itself. The slab was cut from the crystal at rev-vdW-DF2's lattice (a = 4.230 Å), and is 6.4 Å thick, with its lowest 50% of atoms held and N and Ti outermost. In rev-vdW-DF2 it had the lowest surface energy of 6 endings with the film's own formula, of 6 low-index faces that aren't polar, each in its smallest cell. In rev-vdW-DF2's tests of this slab with Cl, CO and an adatom, a finer k-mesh than the energies' moved an energy of adsorption by up to 0.03 eV (1.4%), a wider cell (where the site was the same) by 0.010 eV (0.5%), and more held layers by 0.12 eV (6.2%), where the percentages are of those energies' mean size. Its low work function can bring the program's warning of density in the vacuum, but 7.5 Å more vacuum moved the energies of NH₃, NH₂ and Br by under 0.001 eV (0.1% of their binding). Vibrations are taken on a rigid slab, so by the reduced mass the stretch of a bond to one of its N, other than H's, can be a quarter or more too low.", "method": "Plane-wave PAW DFT in our DFT code. rev-vdW-DF2 made the structures and vibrations, from starts that learned potentials proposed, and r²SCAN+rVV10, optB88-vdW and RPBE are single points on those structures. optB88-vdW is close kin to rev-vdW-DF2, so their agreement shows little, and RPBE has no dispersion, so it binds large fragments too weakly. A star marks what is adsorbed. Each fragment is alone in its cell on a clean face, where a film that grows is crowded and rough. Energies are electronic, with no zero-point energy unless they say so. The slab is Ti60N60, with its lowest 60 atoms held, in a cell of 1.34 nm² by 25 Å, with a dipole correction. Its k-mesh is 2×2 shifted for structures and 2×2 shifted for energies, which are extrapolated from a Gaussian smearing of 0.2 eV. Each energy had a search for lower electronic states. rev-vdW-DF2's also tested for a magnet, and the other methods have spin only where it found one. Wavenumbers are with the slab held still, so by the reduced mass the stretch of a bond to one of its atoms is too low, by up to about half where that atom is much the lighter. Reactants and products are each at their lowest found, and apart, from runs that aren't among those timed here. Atoms count as bonded within 1.22 times the sum of their covalent radii plus 0.1 Å, and hollows of different stacking aren't told apart.", "search": "The learned potential PET-MAD began 32 scans, and refined the lowest, which it also tried at 24 other places. Another learned potential climbed from 32 copies of the lowest tops. DFT tried 3 of the lowest paths, and a lower one may exist. Moves between sites and conformers are taken to be faster than the step. One calculator jumped between all these structures, which is the likely cause of any warning on its trajectory's energy.", "known_errors": ["Against 15 barriers of small molecules on Ru, Rh, Ir and NiAl, derived from measurements (three are those of functionals that match molecular beams, one of them RPBE), the mean absolute error was 0.41 eV (46% of the mean size) in rev-vdW-DF2, 0.50 (55%) in r²SCAN+rVV10, 0.35 (39%) in optB88-vdW and 0.16 (18%) in RPBE. On average rev-vdW-DF2 put the 7 from the gas 0.56 eV (77%) too low, the 5 splittings on the surface 0.29 eV (31%) too low and the 3 recombinations 0.28 eV (22%) too high. In rev-vdW-DF2, 29 differences between them of over 0.2 eV (0.87 on average) were 58% off, and 86% had the right sign. So rev-vdW-DF2 missed our pass mark (0.2 eV and 25%, with differences under 50% off and 85% right in sign). RPBE met it. Trends between faces are barely tested. No measured case had a halogen, a precursor or a large ligand, or was on Mo or a silicide.", "In all 26 whole reactions that were checked against tabulated enthalpies (of metal halides, carbonyls and RuO₄), all four methods put the way from the gaseous precursor to the film too far uphill, by a mean 1.6 to 1.9 eV a molecule (47% to 57% of the mean size). Their spread doesn't show this error, and how it's shared among the steps is unknown.", "A random 162 steps were searched again on PET-MAD alone, about three times as hard and from another seed. In rev-vdW-DF2 its top was over 0.1 eV lower (about 14% of a typical barrier) in 24, and that much higher in 11. Only 10 of the lower ones were converged saddles that lead to the products, and those were at most 0.5 eV lower.", "As a test of the program alone, VASP made r²SCAN+rVV10 single points on the same structures for 1099 steps of smaller fragments without spin. Its barriers differed from our DFT code's by a mean 0.004 eV (0.6% of their mean size), and by at most 0.03."], "outcome": "The top is a saddle that was converged on DFT's forces, with a negative curvature along its mode. DFT relaxations from its two sides gave the structures before and after it. Those could stop at 0.05 eV/Å, so either may be a shelf and no true minimum. It's the highest point of a path of several stages, not all of which DFT followed.", "top_above_the_reactants_eV": {"rev-vdW-DF2": 0.57, "r²SCAN+rVV10": 0.51, "optB88-vdW": 0.48, "RPBE": 0.55, "range": "0.09 eV, 17% of their mean size (0.09 eV without RPBE)"}, "reaction_energy_eV": {"rev-vdW-DF2": 0.36, "r²SCAN+rVV10": 0.19, "optB88-vdW": 0.28, "RPBE": -0.03, "range": "0.39 eV, 181% of their mean size (0.17 eV without RPBE)", "signs": "too near zero to tell"}, "rates": {"about": "By transition-state theory, at kT/h over the highest in free energy of the top and the two sides, with no tunnelling, diffusion or count of equivalent paths. Where two fragments meet, a constant is per site, and is to be multiplied by both coverages. The adsorbate's atoms vibrate harmonically on a rigid slab, with imaginary modes and those under 50 cm⁻¹ raised to that, which understates the entropy of what is loosely bound.", "°C": [200, 300, 400], "forward": {"rev-vdW-DF2_zero_point_change_to_the_top_eV": -0.06, "rev-vdW-DF2_prefactor_over_the_top_at_300_°C_per_s": "3.8e+13", "log10_rate_constant_per_s": {"rev-vdW-DF2": [8.1, 9.1, 9.8], "r²SCAN+rVV10": [8.7, 9.6, 10.3], "optB88-vdW": [9.0, 9.9, 10.5], "RPBE": [8.3, 9.3, 10.0], "range": [0.9, 0.8, 0.7], "range_without_RPBE": [0.9, 0.8, 0.7]}}, "backward": {"rev-vdW-DF2_zero_point_change_to_the_top_eV": -0.02, "rev-vdW-DF2_prefactor_over_the_top_at_300_°C_per_s": "1.4e+12", "log10_rate_constant_per_s": {"rev-vdW-DF2": [10.1, 10.4, 10.7], "r²SCAN+rVV10": [8.9, 9.5, 9.9], "optB88-vdW": [10.2, 10.5, 10.8], "RPBE": [6.2, 7.2, 8.0], "range": [4.0, 3.3, 2.8], "range_without_RPBE": [1.3, 1.0, 0.9]}}}, "in_rev-vdW-DF2": {"apart": {"TiCp2*": "Ti to 1 N and 4 Ti; C to 1 Ti (×2); H to 1 Ti (×2)", "Ti(Cp)*": "Ti to 1 N and 4 Ti", "(Cp)*": "C to 1 Ti"}, "along_the_path": {"before": {"eV_against_the_top_on_the_structures_mesh": -0.44, "parting_Ti1–C8_Å": 2.32, "bonded": "Ti to 1 N and 4 Ti; C to 1 Ti (×2)"}, "top": {"eV_against_the_top_on_the_structures_mesh": 0.0, "parting_Ti1–C8_Å": 3.01, "bonded": "Ti to 1 N and 2 Ti"}, "after": {"eV_against_the_top_on_the_structures_mesh": -0.18, "parting_Ti1–C8_Å": 3.83, "bonded": "Ti to 2 N and 2 Ti"}}, "at_the_top": {"bonds_to_the_slab_Å": {"Ti1–N(s)": [1.99], "Ti1–Ti(s)": [2.62, 2.66]}, "own_bonds_Å": {"C2–C4": 1.42, "C4–C6": 1.42, "C6–C8": 1.43, "C2–C10": 1.41, "C8–C10": 1.42, "Ti1–C12": 2.36, "Ti1–C14": 2.37, "C12–C14": 1.43, "Ti1–C16": 2.39, "C14–C16": 1.42, "Ti1–C18": 2.4, "C16–C18": 1.42, "Ti1–C20": 2.37, "C12–C20": 1.42, "C18–C20": 1.42}, "bader_charge_e": -0.06, "bader_charges_e": {"Ti1": 1.19, "C2": -0.1, "C4": -0.12, "C6": -0.18, "C8": -0.19, "C10": -0.11, "C12": -0.16, "C14": -0.14, "C16": -0.15, "C18": -0.15, "C20": -0.16}, "work_function_eV": {"clean": 3.18, "with_it": 3.55}, "d_band_centre_of_the_bonded_atoms_when_clean_eV": 0.79, "moment_of_the_cell_μB": 0.61, "largest_move_of_a_slab_atom_Å": 0.16, "wavenumbers_cm-1": "11 34 42 53 55 72 110 162 170 178 198 216 303 319 378 585 586 589 596 643 656 717 740 750 772 782 810 815 823 827 841 843 865 987 990 1001 1007 1041 1042 1051 1053 1107 1114 1241 1244 1335 1338 1348 1359 1408 1413 1413 1419 2998 3045 3097 3114 3116 3123 3130 3134 3137 3148", "structure_Å": "Ti1 0.00 0.00 1.85; C2 -1.40 4.89 2.57; H3 -1.77 5.92 2.66; C4 -0.04 4.50 2.53; H5 0.82 5.16 2.63; C6 0.01 3.08 2.54; H7 0.91 2.50 2.76; C8 -1.34 2.60 2.56; H9 -1.68 1.59 2.82; C10 -2.20 3.73 2.58; H11 -3.28 3.69 2.69; C12 1.32 -1.48 3.12; H13 2.18 -2.01 2.71; C14 -0.02 -1.95 3.20; H15 -0.39 -2.90 2.82; C16 -0.80 -0.98 3.88; H17 -1.86 -1.05 4.09; C18 0.07 0.09 4.24; H19 -0.23 1.00 4.75; C20 1.37 -0.21 3.77; H21 2.26 0.41 3.89; Ti(s) 1.72 -0.23 -0.12; Ti(s) -1.47 -1.03 -0.12; N(s) -0.24 0.83 0.05"}}, "notes": ["Whatever has over nine atoms other than H is in a wider cell than the rest. Each energy is taken against its own cell's clean slab."], "doubts": ["Some of these results are doubtful; see the notes after them."], "notes_on_the_results": {"doubts": ["On a rigid slab the saddle has no imaginary mode, so its lowest one is left out of the rates."]}, "run_times": ["a search for a fragment's poses with the learned potential PET-MAD (141 atoms): 1,121 s on 16 vCPUs (Intel Xeon).", "a search for a step's saddles with the learned potential PET-MAD (141 atoms): 5,384 s on 16 vCPUs (Intel Xeon).", "rev-vdW-DF2 search for a saddle and its ends in our DFT code, with the learned potential PET-MAD choosing the steps (141 atoms): 14,494 s on 16 vCPUs (Intel Xeon).", "rev-vdW-DF2 relaxation of a slab in our DFT code (120 atoms): 53 s on 16 vCPUs (AMD EPYC).", "rev-vdW-DF2 single point on a slab in our DFT code, with a search for lower electronic states, 3 runs (120 to 141 atoms): 85 to 1,014 s each on 16 vCPUs (AMD EPYC, Intel Xeon).", "r²SCAN+rVV10 single point on a slab in our DFT code, with a search for lower electronic states, 2 runs (120 to 141 atoms): 297 to 1,761 s each on 16 vCPUs (Intel Xeon).", "optB88-vdW single point on a slab in our DFT code, with a search for lower electronic states, 2 runs (120 to 141 atoms): 63 to 509 s each on 16 vCPUs (AMD EPYC).", "RPBE single point on a slab in our DFT code, with a search for lower electronic states, 2 runs (120 to 141 atoms): 45 to 706 s each on 16 vCPUs (AMD EPYC, Intel Xeon).", "searches for saddles and their ends with a learned potential, and not DFT (141 atoms): 24 s on one shared H100.", "rev-vdW-DF2 force constants of an adsorbate by finite differences in our DFT code, 4 runs (141 atoms): 630 to 1,742 s each on 16 vCPUs (AMD EPYC, Intel Xeon)."]}